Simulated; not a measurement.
{"formula": "V4Ni15Cu", "space_group": "P4/mmm", "property": "relaxed structure and formation energy", "method": {"name": "r²SCAN", "program": "dft", "known_error": "On magnetic metals in our tests, it missed measured formation enthalpies by 0.08 eV per atom and volumes by 2% on average. Its competing phases and elements may have used any of our builds. Put on one zero, their energies agreed within 0.13 meV per atom in nine of ten, but about one magnetic run in fifty ended in another state."}, "notes": ["A learned potential took the relaxation's first steps, and DFT finished it. No distortion of lower symmetry was looked for, except any that an order of spins or orbitals brings, so the crystal may be unstable against one.", "The hull is built from a list of measured and predicted phases of these elements, in the same method. Most of those were relaxed by a learned potential and then loosely by DFT, which in a few left the potential's cell as it was.", "In our tests the cohesive energies of 22 transition metals missed by 0.4 eV per atom on average, and a compound carries its elements' errors in proportion.", "The states at the Fermi level are averaged over about 0.1 eV.", "A label such as V1 counts that element's sites, in the structure's order.", "The formation energy is relative to bcc V, ferromagnetic fcc Ni and fcc Cu.", "Our list of phases has no other structure of this formula, so none was compared.", "r²SCAN can give a metal moments that are too large, or that the real one lacks, and can choose the wrong order."], "structure": {"cell": {"a": 3.519, "c": 17.546}, "sites": [["V", "2g", 0, 0, 0.1934], ["V", "2g", 0, 0, 0.3986], ["Ni", "1c", 0.5, 0.5, 0], ["Ni", "2e", 0, 0.5, 0.5], ["Ni", "2h", 0.5, 0.5, 0.2006], ["Ni", "2h", 0.5, 0.5, 0.3995], ["Ni", "4i", 0, 0.5, 0.1014], ["Ni", "4i", 0, 0.5, 0.2988], ["Cu", "1a", 0, 0, 0]], "relaxed_in": "r²SCAN", "before_relaxation": {"source": "a calculated one from the Alexandria database", "space_group": "P4/mmm", "cell": {"a": 3.556, "c": 17.77}, "sites": [["V", "2g", 0, 0, 0.1938], ["V", "2g", 0, 0, 0.3988], ["Ni", "1c", 0.5, 0.5, 0], ["Ni", "2e", 0, 0.5, 0.5], ["Ni", "2h", 0.5, 0.5, 0.2015], ["Ni", "2h", 0.5, 0.5, 0.3998], ["Ni", "4i", 0, 0.5, 0.1021], ["Ni", "4i", 0, 0.5, 0.2998], ["Cu", "1a", 0, 0, 0]]}}, "values": {"formation_energy_eV_per_atom": -0.146, "energy_above_hull_meV_per_atom": 33, "cohesive_energy_eV_per_atom": 4.76, "band_gap_eV": 0.0, "states_at_fermi_level_per_eV_per_atom": 0.64, "unenhanced_sommerfeld_coefficient_mJ_per_K2_per_mol_of_atoms": 1.52, "density_g_per_cm3": 8.77, "volume_Å3_per_atom": 10.86, "magnetic_order": "antiferromagnetic", "kind_of_order_is_decided_in_this_method": true, "net_moment_μB_per_formula_unit": 0.0, "dimensions_of_bonding": 3, "is_polar": false, "nearest_neighbours_Å": {"V–Ni": 2.39, "Ni–Ni": 2.46, "Ni–Cu": 2.49}, "neighbours": {"V1 and V2": "12 Ni at 2.39 to 2.55 Å [cuboctahedron]", "Ni1": "4 Cu at 2.49 Å and 8 Ni at 2.50 Å [cuboctahedron]", "Ni2, Ni3 and Ni4": "8 Ni at 2.46 to 2.49 Å and 4 V at 2.49 to 2.50 Å [cuboctahedron]", "Ni5": "2 V at 2.39 Å, 8 Ni (2 at 2.47, 4 at 2.49 and 2 at 2.50 Å) and 2 Cu at 2.50 Å [cuboctahedron]", "Ni6": "8 Ni (2 at 2.46 and 6 at 2.49 Å) and 4 V (2 at 2.48 and 2 at 2.55 Å) [cuboctahedron]", "Cu": "12 Ni (4 at 2.49 and 8 at 2.50 Å) [cuboctahedron]"}, "shortest_distances_of_other_pairs_Å": {"V–Cu": 3.39, "V–V": 3.52, "Cu–Cu": 3.52}, "lowest_mixture_of_other_formulas": [{"formula": "VNi3", "space_group": "I4/mmm", "share_of_atoms": 0.8, "formation_energy_eV_per_atom": -0.223, "structure_is_from": "the Materials Project"}, {"formula": "Ni", "share_of_atoms": 0.15}, {"formula": "Cu", "share_of_atoms": 0.05}], "energy_above_that_mixture_meV_per_atom": 33}, "run_times": {"relaxation_and_ground_state": ["The learned potential PET-OMat, first guess at the structure, which DFT may not use (20 atoms): 7 s on 4 vCPUs (Intel Xeon).", "r²SCAN single point, 2 runs (20 atoms): 35 s (50 k-points, spin-polarised) and 41 s (256 k-points, light settings) on 4 vCPUs (Intel Xeon).", "r²SCAN single point, 14 runs (spin-polarised): from 16 s (20 atoms, 256 k-points, light settings) to 3.5 min (40 atoms, 484 k-points) on 16 vCPUs, summing to 18 min.", "r²SCAN relaxation (20 atoms, 256 k-points, spin-polarised, 5 steps): 54 s on 16 vCPUs (Intel Xeon).", "r²SCAN single point with band energies (40 atoms, 484 k-points, bands at 74 k-points, spin-polarised): 2.6 min on 16 vCPUs (Intel Xeon).", "Together these used 5.7 vCPU-hours."]}}